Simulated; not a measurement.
{"formula": "Y2CoB10", "space_group": "Pbam", "property": "surface energy and work function", "of": {"face": "(1 0 0)", "terminations": ["B, with Co at 0.16 Å beneath it as cut", "B, with B at 0.17 Å and YB2 at 0.39 Å beneath it as cut"]}, "method": {"name": "r²SCAN on a slab", "program": "dft", "known_error": "In our r²SCAN tests, work functions were 0.2 eV too low on average and up to 0.7 (37 faces of 16 crystals), and five elements' mean surface energies within 21% of measurement; compounds' are untested."}, "notes": ["The slab has no spin, so any moment that Co would take up at the face is left out.", "The surface stress is rough: in our test on one face of a metal, it went from 0.8 to 1.9 N/m with the mesh and the thickness.", "The cut breaks 43.7 Y–B (2.82 to 3.03 Å), 10.9 B–B (1.65 to 1.75 Å), 6.6 Co–B (2.08 to 2.10 Å), 4.4 Y–Co (3.03 Å) and 2.2 Y–Y (3.68 Å) bonds per nm², for the two new faces together.", "The slab's two sides differ, so its energy and stress are their means, and any pair of numbers is in the order of the terminations.", "The slab is bare and stoichiometric. A learned potential (PET-OMat) chose its cut and starting positions, from which r²SCAN relaxed it, with its middle held. A reconstruction may have been missed, and no other thickness was tried."], "values": {"mean_surface_energy_J_per_m2": 2.74, "work_function_eV": [4.94, 4.4], "mean_tensile_surface_stress_averaged_over_directions_N_per_m": 1.2, "outer_atoms_move_out_from_slab_middle_A": [{"B": -0.22}, {"B": -0.04}]}, "structure": {"cell": {"a": 5.533, "b": 11.05, "c": 4.138}, "sites": [["Y", "4g", 0.2001, 0.367, 0], ["Co", "2b", 0, 0, 0.5], ["B", "4h", 0.0286, 0.1857, 0.5], ["B", "4h", 0.1284, 0.5399, 0.5], ["B", "4h", 0.1595, 0.6981, 0.5], ["B", "8i", 0.1995, 0.1128, 0.2004]], "relaxed_in": "r²SCAN", "starting_structure": "a calculated one from the Alexandria database", "slab": {"atoms": 52, "thickness_A": 11.1, "surface_cell": {"a": 4.14, "b": 11.05, "gamma": 90.0}}}, "ground_state": {"method": "r²SCAN", "program": "dft", "energy_above_hull_meV_per_atom": 0, "magnetic_order": "none"}, "notes_on_the_results": {"notes": ["Another cut of this face gives 2.54 J/m², as the mean of its two sides."]}, "run_times": {"this_property": ["The learned potential PET-OMat, first guess at the structure, which DFT may not use (26 atoms): 10 s on 4 vCPUs (AMD EPYC).", "The learned potential PET-OMat, screening and relaxations of candidate slabs, 4 runs: from 65 s (at most 112 atoms, 1 face) to 5.6 min (at most 112 atoms, 12 faces) on 16 vCPUs, summing to 14 min.", "r²SCAN relaxation in a fixed cell, 6 runs (cell with vacuum): from 17 s (26 atoms, 63 k-points, 6 steps) to 3.6 min (130 atoms, 16 k-points, 7 steps) on 16 vCPUs (Intel Xeon), summing to 8.8 min.", "r²SCAN single point, 10 runs: from 23 s (26 atoms, 140 k-points, cell with vacuum) to 3.2 min (104 atoms, 35 k-points, cell with vacuum) on 16 vCPUs, summing to 15 min.", "Together these used 10 vCPU-hours.", "These runs were for 6 cuts of its faces together."]}}